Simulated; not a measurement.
{"formula": "CuGa2AsS2", "space_group": "I-4m2", "property": "point defect", "of": {"defect": "O on As's site"}, "method": {"name": "r²SCAN supercell at one k-point, searched from several starting structures in PBEsol, corrected for its size, and set against HSE06's band edges", "program": "VASP 6.6.1, with our DFT code for the band edges and the permittivity, and pydefect 0.10.1 for the correction"}, "notes": ["O₂ is taken as no richer than at 1000 K and 1 bar, and all else is at 0 K.", "Only the nearest neighbours are listed, so longer bonds may be left out.", "The remaining notes are on the crystal's structure and ground state.", "r²SCAN puts Cu's and Ag's filled d levels too high, so such a compound's gap is typically 0.6 to 1.1 eV too narrow, and can close."], "caution": "Some of these results are doubtful; see the notes after them.", "structure": {"cell": {"a": 3.841, "c": 16.24}, "sites": [["Cu", "2a", 0, 0, 0], ["Ga", "4e", 0, 0, 0.3393], ["As", "2c", 0, 0.5, 0.25], ["S", "4f", 0, 0.5, 0.5782]], "relaxed_in": "r²SCAN", "starting_structure": "a calculated one, made by putting other elements into a structure from the Materials Project or the Crystallography Open Database and relaxing it with the learned potential PET-OMat"}, "values": {"host_band_gap_eV": 1.16, "stable_charges": [1, -1], "transition_levels": [{"charges": "+1/-1", "above_valence_band_eV": 0.51, "below_conduction_band_eV": 0.66}], "formation_energy_with_fermi_level_at_valence_band_top_eV": {"+1": 1.02, "-1": 2.04}, "formation_energy_with_fermi_level_in_mid_gap_eV": 1.46, "growth_for_these_energies": {"favours_the_defect": "most", "chemical_potentials_from_elements_at_0_K_eV": {"O": -3.28, "As": -0.61}, "in_equilibrium_with": ["the phases into which the crystal would decompose, in its place", "solid GaAs from the Materials Project", "solid CuGaS₂ from the Materials Project", "solid Cu₃Ga from the Materials Project", "solid Ga₂O₃ from the Materials Project", "solid GaS from the Materials Project"]}}, "ground_state": {"method": "r²SCAN", "program": "our DFT code", "energy_above_hull_meV_per_atom": 39, "magnetic_order": "none"}, "notes_on_the_results": {"notes": ["Charges from +1 to −1 were calculated, in a supercell of 54 atoms whose images lie 11.5 Å apart. There, at one mean-value k-point, away from Γ, VASP relaxed twelve defect structures with PBEsol, and then, with r²SCAN, the best at each charge that the defect held. A relaxation stops, often at its first step in the second functional, once it is predicted to gain under 4 meV more in the first or 8 meV in the second, and that gain is counted. One that runs out of steps may have up to 50 meV left. The size correction (after Kumagai and Oba) uses a static permittivity of 9.9 to 11.4 by axis, from our DFT code's perturbation theory with r²SCAN. That functional gives this crystal a direct gap of only 0.40 eV, so the permittivity is a rough one, from a coarse k-mesh that avoids the points of high symmetry.", "Aligned by the mean electrostatic potential, HSE06's valence-band top lies 0.57 eV below r²SCAN's, and its conduction-band bottom 0.19 eV above r²SCAN's, whose gap is 0.40 eV with the supercell's settings. Unless it is said below, a deep level stays put while those edges move, so its depth changes by that edge's shift.", "The level (+1/−1) takes more than one electron at once (negative U), and there the charge 0 lies 0.44 eV higher by a hydrogen-like estimate.", "At a charge of +1, it has 3 Ga at 2.00 to 2.08 Å, where As had 4 Ga at 2.41 Å (of which 1 Ga is now 3.07 Å away), and lies 0.4 Å off the site. At a charge of −1, it has 3 Ga at 1.87 to 2.45 Å, where As had 4 Ga at 2.41 Å (of which 1 Ga is now 2.75 Å away), and lies 0.7 Å off the site.", "These energies put the crystal 39 meV per atom above its competing phases of other formulas, so it is taken as level with them, which narrows the chemical potentials' range or fixes them."], "on_the_method": {"known_error": "Twenty donors' levels were 0.15 eV from measured ones on average, but the seven deeper than 0.1 eV were 0.4 off and the worst 1.4; formation energies were 0.5 eV off for Schottky and Frenkel pairs, nearly all in halides, and a like calculation of neutral oxygen vacancies was 0.8 eV off."}}, "run_times": {"this_property": ["Our DFT code, r²SCAN single point (6 atoms, 72 k-points): 6 s on 4 vCPUs (AMD EPYC).", "Our DFT code, HSE06 single point (6 atoms, 147 k-points): 26 s on 16 vCPUs (AMD EPYC).", "Our DFT code, r²SCAN single point with band energies (6 atoms, 144 k-points, bands at 4 k-points): 7 s on 4 vCPUs (AMD EPYC).", "Our DFT code, r²SCAN DFPT permittivity and Born charges with their ground state (6 atoms, 64 k-points): 2.8 min on 4 vCPUs (AMD EPYC).", "Our DFT code, r²SCAN DFPT Γ-point phonons with their ground state (6 atoms, 64 k-points): 12 min on 4 vCPUs (AMD EPYC).", "pydefect, finite-size charge corrections, 10 runs: 2 to 3 s each on 4 vCPUs (AMD EPYC), summing to 27 s.", "Its runs, timed or not, include those on the perfect crystal, and any on an element, but not those behind its hull of competing phases."]}}